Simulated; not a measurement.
{"formula": "Ba2PdGa10", "space_group": "I4/mmm", "property": "surface energy and work function", "of": {"face": "(1 0 1)", "terminations": ["Ga, with Pd at 0.22 Å beneath it as cut", "Ba, with Ga at 0.46 Å and Ga at 0.69 Å beneath it as cut"]}, "method": {"name": "r²SCAN on a slab", "program": "dft", "known_error": "In our r²SCAN tests, work functions were 0.2 eV too low on average and up to 0.7 (37 faces of 16 crystals), and five elements' mean surface energies within 21% of measurement; compounds' are untested."}, "notes": ["The surface stress is rough: in our test on one face of a metal, it went from 0.8 to 1.9 N/m with the mesh and the thickness.", "The cut breaks 22.7 Ba–Ga (3.41 to 3.57 Å), 16.2 Ga–Ga (2.65 to 3.18 Å) and 3.2 Pd–Ga (2.61 Å) bonds per nm², for the two new faces together.", "The slab's two sides differ, so its energy and stress are their means, and any pair of numbers is in the order of the terminations.", "The slab is bare and stoichiometric. A learned potential (PET-OMat) chose its cut and starting positions, from which r²SCAN relaxed it, with its middle held. A reconstruction may have been missed, and no other thickness was tried."], "structure": {"cell": {"a": 4.496, "c": 27.009}, "sites": [["Ba", "4e", 0, 0, 0.1474], ["Pd", "2a", 0, 0, 0], ["Ga", "4d", 0, 0.5, 0.25], ["Ga", "4e", 0, 0, 0.3024], ["Ga", "4e", 0, 0, 0.3987], ["Ga", "8g", 0, 0.5, 0.0491]], "relaxed_in": "r²SCAN", "starting_structure": "a guess, made by putting other elements into another crystal's structure, and relaxing or resizing it with learned potentials", "slab": {"atoms": 39, "thickness_A": 13.3, "surface_cell": {"a": 4.5, "b": 13.87, "gamma": 99.3}}}, "values": {"mean_surface_energy_J_per_m2": 0.82, "work_function_eV": [3.73, 3.04], "mean_tensile_surface_stress_averaged_over_directions_N_per_m": 1.2, "outer_atoms_move_out_from_slab_middle_A": [{"Ga": -0.61}, {"Ba": -0.03}]}, "ground_state": {"method": "r²SCAN", "program": "dft", "energy_above_hull_meV_per_atom": 2, "magnetic_order": "none"}, "notes_on_the_results": {"notes": ["Another cut of this face gives 0.83 J/m², as the mean of its two sides.", "Another cut of this face gives 0.85 J/m²."]}, "run_times": {"this_property": ["The learned potential PET-OMat, first guess at the structure, which DFT may not use (13 atoms): 10 s on 4 vCPUs (AMD EPYC).", "The learned potential PET-OMat, screening and relaxations of candidate slabs, 4 runs: from 33 s (at most 112 atoms, 1 face) to 4.2 min (at most 112 atoms, 13 faces) on 16 vCPUs, summing to 8.6 min.", "r²SCAN relaxation in a fixed cell, 6 runs (cell with vacuum): from 23 s (13 atoms, 81 k-points, 4 steps) to 2.8 min (78 atoms, 15 k-points, 5 steps) on 16 vCPUs, summing to 8.0 min.", "r²SCAN single point, 10 runs: from 39 s (26 atoms, 81 k-points, cell with vacuum) to 3.0 min (78 atoms, 28 k-points, cell with vacuum) on 16 vCPUs, summing to 16 min.", "r²SCAN single point (13 atoms, 169 k-points, cell with vacuum): 31 s on 4 vCPUs (AMD EPYC).", "Together these used 8.6 vCPU-hours.", "These runs were for 6 cuts of its faces together."]}}